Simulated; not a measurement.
{"formula": "CrMn2AlC", "space_group": "P4/mmm", "property": "Bader charges", "method": {"name": "r²SCAN, with Bader's analysis of the density", "program": "our DFT code", "known_error": "In our tests on over 100 crystals, our DFT code's and VASP's mean charges of an element differed by 0.01 e in the median, and by about 0.3 e at most, in perchlorates, where our DFT code's match a calculation with all the electrons."}, "notes": ["A Bader charge is not an oxidation state: in a salt it's usually smaller, and in an alloy it also counts how the atoms share the space.", "Our own script averages the atoms' charges, and gives any maximum of the density on a bond between two like atoms of a non-metal or metalloid to those atoms.", "Electrons between the atoms, as in an electride, count as an atom's unless the density has a maximum there.", "The remaining notes are on the crystal's structure and ground state.", "r²SCAN puts the magnetic metals Cr, Fe and Co too low in energy beside many of their compounds, so one that has been made can seem unstable, most of all where that element is among its competing phases.", "r²SCAN can give a metal moments that are too large, or that the real one lacks, and can choose the wrong order."], "caution": "The crystal's structure or ground state is in some doubt; see the notes after the results.", "values": {"mean_charges_e": {"Cr": 0.49, "Mn": 0.42, "Al": 0.43, "C": -1.75}, "mean_basin_volumes_Å3": {"Cr": 12.2, "Mn": 12.3, "Al": 13.5, "C": 10.1}}, "structure": {"cell": {"a": 3.95, "c": 3.868}, "sites": [["Cr", "1a", 0, 0, 0], ["Mn", "2e", 0, 0.5, 0.5], ["Al", "1c", 0.5, 0.5, 0], ["C", "1b", 0, 0, 0.5]], "relaxed_in": "r²SCAN", "starting_structure": "a calculated one from the Alexandria database"}, "ground_state": {"method": "r²SCAN", "program": "our DFT code", "energy_above_hull_meV_per_atom": 13, "magnetic_order": "antiferromagnetic"}, "notes_on_the_results": {"notes": ["The remaining notes are on the crystal's structure and ground state.", "In its magnetic order, a distortion strains the crystal by up to 1.3%, which is averaged out in the structure that is given."]}, "run_times": {"this_property": ["Our DFT code, r²SCAN single point with Bader charges (10 atoms, 10×10×10 k-mesh, spin-polarised): 40 s on 16 vCPUs (AMD EPYC)."]}}